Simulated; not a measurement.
{"formula": "Y2IrSn6", "space_group": "Cmmm", "property": "optical response and colour of a metal", "method": {"name": "r²SCAN", "program": "dft", "known_error": "In our tests on 21 metals, its reflectance near 633 nm missed the measured one by 4 percentage points in the median, but by 19 to 28 in copper, TiN and AuAl₂, and in an earlier test by 38 in VN."}, "notes": ["The spectrum is that of independent particles, without local fields or spin–orbit coupling. The free electrons' damping isn't calculated, but taken as 0.1 eV. The transitions between bands are smeared by 0.1 eV, and their lifetimes, which would smooth peaks and dips, are left out.", "A reflectance is a flat surface's at normal incidence, and the colour is that of its mirror reflection in daylight. They and ε are means over polarisations. The film is free-standing and has that mean ε, and the sunlight is AM1.5G. The sphere is far smaller than the wavelength, and a value for a range is a mean over photon energy. The dip is the lowest clear local minimum from 390 to 750 nm, and its place is only rough.", "The lowest plasmon is taken as the first energy at which ε₁ rises through zero with an ε₂ under 2, or under 5 if that zero is sharp. The strongest peak of energy loss can lie far higher. Over 8 eV ε₁ often grazes zero, so the plasmon can be many eV wide, and another zero could have counted. Its energy hasn't been tested against measurement.", "The remaining notes are on the crystal's structure and ground state.", "r²SCAN puts grey tin, the reference for Sn, about 0.1 eV per atom too far below white tin, the metal (against the real difference in Mehl et al., arXiv:2010.07168). So a metal's formation energy can be about 0.1 eV too high for each Sn atom, as our fit to measured intermetallics also finds, with a wide scatter. That changes its energy above the hull only where elemental Sn is a competing phase."], "structure": {"cell": {"a": 4.346, "b": 23.226, "c": 4.45}, "sites": [["Y", "4i", 0, 0.1774, 0], ["Ir", "2c", 0.5, 0, 0.5], ["Sn", "4i", 0, 0.4305, 0], ["Sn", "4j", 0, 0.0714, 0.5], ["Sn", "4j", 0, 0.2928, 0.5]], "relaxed_in": "r²SCAN", "starting_structure": "a calculated one, made by putting other elements into a structure from the Materials Project or the Crystallography Open Database and relaxing it with the learned potential PET-OMat"}, "values": {"unscreened_plasma_energy_of_free_electrons_eV": 4.32, "least_unscreened_plasma_energy_over_polarisations_eV": 3.17, "polarisation_of_plasmon_and_onset": "along a", "lowest_plasmon_eV": 14.1, "interband_onset_eV": null, "reflectance_percent": {"450 nm": 48, "550 nm": 50, "633 nm": 52, "650 nm": 52}, "permittivity_at_633_nm": {"ε1": 0.5, "ε2": 18}, "dip_in_reflectance": {"wavelength_nm": 480, "reflectance_percent": 48}, "interband_ε2": {"0.5 eV": 76, "0.75 eV": 48, "1 eV": 25, "1.25 eV": 20, "1.5 eV": 19, "2 eV": 18, "3 eV": 16, "5 eV": 9.0}, "colour_CIELAB": {"L*": 76, "a*": 1, "b*": 2, "C*": 2}, "sunlight_absorbed_by_an_opaque_piece_percent": 42, "daylight_through_a_10_nm_film_percent": 26, "width_of_hyperbolic_range_eV": 0.0, "absorption_of_a_small_sphere_in_water_um2_per_um3": {"400 to 700 nm": 15, "700 to 1350 nm": 6.5}, "mean_interband_ε2_from_800_to_2500_nm": 34}, "ground_state": {"method": "r²SCAN", "program": "dft", "energy_above_hull_meV_per_atom": 46, "magnetic_order": "none"}, "notes_on_the_results": {"notes": ["The free electrons' plasma energy is 4.32 eV (5.3 along a, 3.2 along b and 4.2 along c). The plasmon is given for light polarised along a, where the crystal conducts best. That polarisation's ε₁ first rises through zero at 2.14 eV, but with an ε₂ of 17 that is too damped to count as a plasmon. The lowest zero that is sharp, or has little loss, is the plasmon at 14.10 eV.", "For light polarised along a, the ε₂ of the transitions between bands is already over 1 at 0.3 eV, the lowest energy that is looked at, so no onset is given. A clear window, in which it stays under 1 just above the plasmon, is looked for only where the plasmon lies under 5 eV.", "At 633 nm, by axis, ε is −0.62 + 18i along a, −0.86 + 20i along b and 3.0 + 17i along c. Depending on the polarisation, it reflects 52% along a, 55% along b and 49% along c, a contrast of 6 points.", "The absorption of a small sphere of it in water has no strong, clear peak between 0.5 and 5 eV, but rises to 59 μm² per μm³ by 5 eV. The sphere's plasmon needs ε₁ near −3.5 and a small ε₂.", "From 1.23 eV to 2.31 eV, ε₁ is negative for one polarisation and positive for another, and that is the widest of several such stretches. But to count as hyperbolic it has to be larger in size than ε₂ in both, and no such range is 0.05 eV wide. Within that stretch it comes nearest at 1.36 eV, where ε is −7.4 + 18i along a, 1.9 + 26i along b and −3.6 + 18i along c."]}, "run_times": {"this_property": ["r²SCAN single point with independent-particle optics (9 atoms, 280 k-points, 141 bands, k·p interpolation between the k-points): 3.8 min on 4 vCPUs (Intel Xeon)."]}}